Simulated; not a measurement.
{"formula": "RhPt6Au", "space_group": "C2/m", "property": "magnetic ordering temperature, exchange couplings and magnons", "method": {"name": "r²SCAN linear response, with a classical Monte Carlo", "program": "The DFT code and UppASD 6.0.2"}, "notes": ["The spins are turned slightly, with all the electrons free to relax, and the energy is mapped on E = −Σ J e·e over pairs of unit vectors, so a positive J favours parallel spins.", "The Curie–Weiss temperature is much rougher than an ordering temperature, and can have the wrong sign where couplings compete.", "A coupling's neighbours are the number of such pairs that an atom of its first site has, on average.", "An element's sites are numbered as they come in the structure.", "The values leave out spin–orbit coupling.", "The remaining notes are on the crystal's structure and ground state.", "The magnetic orders were compared without spin–orbit coupling, which is strong on Rh, and can change which is lowest.", "r²SCAN can give a metal moments that are too large, or that the real one lacks, and can choose the wrong order."], "caution": "Some of these results are doubtful; see the notes after them.", "values": {"curie_temperature_K": 370, "mean_field_temperature_K": 508, "curie_weiss_temperature_K": 468, "model_keeps_the_order": true, "magnon_bandwidth_meV": 777, "mean_spins_with_what_they_induce_μB": {"Rh": 1.14, "Pt1": 0.36, "Pt2": 0.4, "Pt3": 0.42}, "chief_couplings": [{"pair": "Rh–Pt3", "distance_Å": 2.75, "neighbours": 4, "J_meV": 18.0}, {"pair": "Pt2–Pt3", "distance_Å": 2.75, "neighbours": 1, "J_meV": 11.5}, {"pair": "Pt2–Pt3", "distance_Å": 2.77, "neighbours": 1, "J_meV": 10.1}, {"pair": "Pt2–Pt3", "distance_Å": 2.79, "neighbours": 2, "J_meV": 9.8}, {"pair": "Pt2–Pt2", "distance_Å": 2.76, "neighbours": 2, "J_meV": 7.8}, {"pair": "Pt1–Pt3", "distance_Å": 2.77, "neighbours": 2, "J_meV": 11.3}, {"pair": "Pt1–Pt3", "distance_Å": 2.85, "neighbours": 1, "J_meV": 10.0}, {"pair": "Pt1–Pt3", "distance_Å": 2.88, "neighbours": 1, "J_meV": 8.2}, {"pair": "Rh–Pt1", "distance_Å": 2.77, "neighbours": 2, "J_meV": 13.4}, {"pair": "Rh–Pt2", "distance_Å": 2.79, "neighbours": 6, "J_meV": 13.0}, {"pair": "Pt1–Pt2", "distance_Å": 2.79, "neighbours": 2, "J_meV": 7.6}]}, "structure": {"cell": {"a": 8.846, "b": 3.925, "c": 7.952, "beta": 116.63}, "sites": [["Rh", "2a", 0, 0, 0], ["Pt", "4i", 0.2475, 0, 0.3708], ["Pt", "4i", 0.25, 0, 0.8779], ["Pt", "4i", 0.4991, 0, 0.7575], ["Au", "2c", 0, 0, 0.5]], "relaxed_in": "r²SCAN", "starting_structure": "a calculated one from the Alexandria database"}, "ground_state": {"method": "r²SCAN", "program": "dft", "energy_above_hull_meV_per_atom": 38, "magnetic_order": "ferromagnetic"}, "notes_on_the_results": {"notes": ["In this calculation it is a metal.", "All of one atom's couplings add up to: Rh +201, Pt1 +92.6, Pt2 +118, Pt3 +117 meV. The model fades them out between 12 and 24 Å, and each sum is of the faded ones, though the chief couplings are given whole.", "In the model this order is stable against every small turn, so no spiral, canting or other order lies lower.", "Moments this small change their size as they turn, which the model leaves out, so the temperatures may be wrong by a factor of two or more. Couplings that oppose this order cancel 32% of those that favour it. The Monte Carlo's figure is sensitive to errors in that share.", "The magnons are from linear spin-wave theory without anisotropy, and the stiffness D of ħω = Dq² is 512 meV Å², the geometric mean of three principal values that run from 400 to 620. That is an exchange stiffness A of 5.8 pJ/m. But the long waves depend too much on distant couplings for that to be given as a value. The higher magnons would be broadened by the electrons' spin flips. The model holds these small moments at a fixed size, so its magnons may be far off.", "The response is on a k-mesh of 810 points, with a smearing of 0.1 eV.", "A metal's distant couplings converge slowly. In our test on 142 metals of up to 16 atoms, by the force theorem, a k-mesh 1.5 times as fine, with the couplings faded out by 36 Å, changed the mean-field temperature by a median 1%. It changed those stiffnesses and magnon speeds that we would give as values by a median 3%, and one in ten by over 14%, and it reversed the order's stability against small turns in 9 of the metals."]}, "run_times": {"this_property": ["r²SCAN single point (8 atoms, 120 k-points, spin-polarised, light settings): 13 s on 4 vCPUs (Intel Xeon).", "r²SCAN single point with exchange couplings (8 atoms, 810 k-points, spin-polarised): 9.7 min on 16 vCPUs (Intel Xeon).", "UppASD, classical Heisenberg Monte Carlo temperature scan with the model's ground state and spin waves (7 spins and 11,558 couplings per cell, supercells of some thousands of spins): 9.8 min on 4 vCPUs (AMD EPYC).", "Together these used 3.2 vCPU-hours."]}}